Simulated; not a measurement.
{"property": "adsorption energy", "adsorbate": "SiCl2", "adsorbate_name": "silicon dichloride", "adsorbate_formula": "Cl2Si", "surface": "bare CoSi₂(111), ending in a Si–Co–Si trilayer", "series": ["Adsorption of SiCl2 on bare silicides and aluminides, changing the compound"], "definition": "The energy of the slab with one adsorbate, less those of the relaxed clean slab and the free adsorbate, so that a negative one means binding. It has no zero-point, thermal or spin–orbit term.", "method": "Plane-wave PAW DFT, with a dipole correction and Gaussian smearing of 0.2 eV, extrapolated to none. r²SCAN+rVV10 relaxed the slabs at a cutoff of 570 eV with a shifted 3×3 mesh. rev-vdW-DF2 and vdW-DF2 each relaxed the lowest structure and its references again, with no search of its own (so a looser form may be lower in it) and with the slab scaled to its own lattice, at 510 eV (570 for vdW-DF2). The free adsorbate is in a box, at Γ with 0.01 eV of smearing. The DFT code's cutoffs are the middle of a smooth edge, and its single points have its search for lower electronic states. The slab's runs have no spin.", "slab": "The slab was cut from the bulk crystal, with 3 Si–Co–Si trilayers. The lowest is held at the bulk's places. Its cell has 54 Si and 27 Co, and one adsorbate on one side, which is 0.91 per nm².", "search": "The learned potential PET-MAD with D3 and another learned potential proposed poses from 208 starts and 24 further moves. DFT took a few steps in 8 trials, and went on to relax 5. The search was for the whole molecule, and didn't look for its reactions, whose products may lie much lower. Starts were put in contact, so a barrier may lie between the gas and a structure here.", "known_errors": "This sort of face wasn't checked against measurements. On others r²SCAN+rVV10 mostly bound small adsorbates too strongly, with mean errors of 23% for atoms, radicals and CO on bare metals, 31% for other molecules there and 41% on bare conducting compounds. Against the RPA on its own structures, on Cu, Ru, Mo and TiN, r²SCAN+rVV10 bound molecules more strongly by 0.42 eV on average (44%, in 38 cases), and atoms and radicals by 0.45 eV (12%, in 17). rev-vdW-DF2 did so by 21% and 13%. In 70 random cases, two searches that were at least as thorough as this one differed by over 0.05 eV in five (by up to 1.2 eV, or about 50%), and in a sixth only one of them found a minimum with the molecule whole. So a lower structure is missed in a few per cent or more. In 25 cases, 1.3 to 2 times the area moved the energy by 0.02 eV on average (1%), and 0.19 at most. On ten metallic faces two more held layers moved CO's and O's energies by 0.06 eV on average (2%), and by 0.13 at most.", "adsorption_energy_eV": {"r²SCAN+rVV10": -2.9, "rev-vdW-DF2": -2.42, "vdW-DF2": -1.52}, "agreement": "The 3 functionals agree on the sign. They span 1.38 eV, or 48% of r²SCAN+rVV10's value.", "in_r²SCAN+rVV10": {"geometry": {"about": "A bond here is a distance within 0.4 Å of the sum of two covalent radii, or 0.3 Å with H.", "binding": "Its Si is bonded to 1 Co and 1 Si of the surface.", "bonds_to_the_surface": {"adsorbate Si (which had bonds to 2 Cl) to surface Co": {"ang": [2.19], "bond_index_ICOBI": [0.43]}, "adsorbate Si (which had bonds to 2 Cl) to surface Si": {"ang": [2.39], "bond_index_ICOBI": [0.69]}}, "height_of_its_lowest_Si_over_the_outermost_Si_ang": 1.66, "its_most_changed_bonds_free_and_adsorbed_ang": {"Si–Cl": [[2.08, 2.056], [2.079, 2.056]]}, "angles_free_and_adsorbed_deg": {"at its bonded Si": [[101.5], [102.3]]}, "largest_move_in_the_slab_but_for_H_ang": {"Co": 0.21}, "shortest_distance_to_its_periodic_images_ang": 8.06}, "parts_of_the_energy_eV": {"straining_the_slab": 0.16, "straining_the_adsorbate": 0.01, "joining_the_two_in_those_shapes": -3.07}, "rVV10's_term_within_the_whole_eV": -0.32, "bader_charges_e": {"net_on_the_adsorbate's_atoms": 0.09, "at_its_closest_bonds_before_and_after": {"surface Co": [-1.02, -1.04], "adsorbate Si (which had bonds to 2 Cl)": [1.51, 1.61], "surface Si": [0.41, 0.39]}}, "dipole_of_the_free_adsorbate_debye": 0.78, "work_function_clean_and_covered_eV": [5.33, 5.33], "d_band_centre_of_the_clean_site_from_the_fermi_level_eV": {"Co": -1.28}, "vibrations": {"about": "Harmonic and unscaled. The slab is fixed but for atoms bonded to the adsorbate (unless 6.5 or more times as heavy as their partner), so some modes are partly the slab's. The zero-point change is with all of it fixed. The adsorbed list has only modes with over 12% of their kinetic energy on the adsorbate. Modes against the surface are rough, and those under 100 cm⁻¹ aren't listed.", "free_per_cm": [509, 504, 197], "adsorbed_per_cm": [563, 535, 384, 289, 208, 199, 192, 128, 116], "change_of_zero_point_energy_on_adsorption_eV": 0.05}, "other_relaxed_structures": [{"binding": "Its Si is bonded to 2 Si of the surface. Within the slab 3 Co–Si bonds opened and 4 Co–Si bonds formed.", "closest_bonds": ["adsorbate Si (which had bonds to 2 Cl) to surface Si, 2.39 Å", "adsorbate Si (which had bonds to 2 Cl) to surface Si, 2.41 Å"], "energy_from_the_same_zero_eV": -2.55}, {"binding": "It is split into ClSi (bonded to the surface's Co and Si) and Cl (bonded to the surface's Co and Si). Within the adsorbate 1 Si–Cl bond opened.", "energy_from_the_same_zero_eV": -2.44}], "structure": {"about": "In Å, from the slab's nearest atom, with z along the outward normal.", "cell_ang": [[11.259, 0.0, 0.0], [-5.629, 9.75, 0.0], [0.0, 0.0, 29.0]], "adsorbate": ["Si 0.00 0.57 2.11", "Cl -1.60 0.56 3.41", "Cl 1.60 0.58 3.40"], "nearest_atoms_of_the_slab": ["Co 0.00 0.00 0.00", "Si 0.00 2.33 0.49", "Si 1.93 -1.08 0.45", "Si -1.93 -1.08 0.45", "Si -1.84 1.12 -0.96", "Si 1.84 1.12 -0.96", "Si 3.77 2.22 0.42", "Si -3.77 2.22 0.42", "Co 1.88 3.30 -0.23", "Co -1.88 3.30 -0.23"]}}, "as_the_other_functionals_relaxed_it": {"rev-vdW-DF2": {"lattice_longer_by_percent": 0.8, "bond_from_its_Si_to_Co_ang": 2.2}, "vdW-DF2": {"lattice_longer_by_percent": 3.1, "bond_from_its_Si_to_Co_ang": 2.26}}, "orbital_levels_from_the_vacuum_eV": {"about": "An empty level within 1.2 eV of the vacuum is left out.", "r²SCAN+rVV10": {"free_adsorbate": {"highest_filled": -6.88, "lowest_empty": -3.58}}}, "runs_below": "They are those on the slab with its adsorbate, and any that ran out of memory. The references' had like inputs, and are left out with their warnings. The first steps were stopped after six on purpose, which the DFT code can call a failure.", "run_times": ["relaxations with a learned potential, and not DFT (84 atoms): 15 s on one shared H100.", "search for poses with the learned potential PET-MAD-S 1.6.0 and D3 (84 atoms): 760 s on 16 vCPUs (AMD EPYC).", "r²SCAN+rVV10 first steps from several poses in the DFT code, 2 runs (84 atoms): 1,550 to 2,014 s each on 8 vCPUs (Intel Xeon).", "r²SCAN+rVV10 relaxation, 5 runs (84 atoms): 291 to 1,072 s each on 8 vCPUs (Intel Xeon).", "r²SCAN+rVV10 forces at displaced structures, for vibrations, in the DFT code (84 atoms): 5,185 s on 8 vCPUs (Intel Xeon).", "r²SCAN+rVV10 single point, 3 runs (84 atoms): 276 to 788 s each on 8 vCPUs (AMD EPYC, Intel Xeon).", "rev-vdW-DF2 relaxation (84 atoms): 142 s on 8 vCPUs (AMD EPYC).", "rev-vdW-DF2 single point (84 atoms): 75 s on 8 vCPUs (AMD EPYC).", "vdW-DF2 relaxation (84 atoms): 302 s on 8 vCPUs (AMD EPYC).", "vdW-DF2 single point (84 atoms): 88 s on 8 vCPUs (AMD EPYC)."]}